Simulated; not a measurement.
{"formula": "FeRh5In4", "space_group": "P4/mmm", "property": "altermagnetism and spin splitting", "method": {"name": "r²SCAN", "program": "dft", "known_error": "Its classing of a given order agreed with a second analysis for all 137 antiferromagnets in our tests, so it is as sure as the calculated order and structure."}, "notes": ["In the calculated order, spins are parallel out to 15.83 Å, and opposed in all of the Fe–Fe pairs at 16.43 Å and in half at 16.72 Å. The real crystal's pattern can be another.", "The remaining notes are on the crystal's structure and ground state.", "r²SCAN puts the magnetic metals Cr, Fe and Co too low in energy beside many of their compounds, so one that has been made can seem unstable, most of all where that element is among its competing phases.", "r²SCAN can give a metal moments that are too large, or that the real one lacks, and can choose the wrong order."], "values": {"is_altermagnet": false, "largest_spin_moment_within_a_sphere_μB": 3.48}, "structure": {"cell": {"a": 3.105, "c": 16.433}, "sites": [["Fe", "1a", 0, 0, 0], ["Rh", "1d", 0.5, 0.5, 0.5], ["Rh", "2h", 0.5, 0.5, 0.0864], ["Rh", "2h", 0.5, 0.5, 0.2929], ["In", "2g", 0, 0, 0.1909], ["In", "2g", 0, 0, 0.3968]], "relaxed_in": "r²SCAN", "starting_structure": "a calculated one from the Alexandria database"}, "ground_state": {"method": "r²SCAN", "program": "dft", "energy_above_hull_meV_per_atom": 5, "magnetic_order": "antiferromagnetic"}, "notes_on_the_results": {"notes": ["It isn't an altermagnet, since a translation takes one spin's atoms to the other's, which makes the two spins' bands the same at every k-point. None of the orders that were searched is one."]}}